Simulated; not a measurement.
{"film": "MoSi2", "face": "tetragonal MoSi₂(112)", "precursor": "MoF6", "co_reactants": ["Si2Cl6", "H2"], "about": "A calculated cycle of thermal atomic layer deposition (ALD), in growth on one face of the film itself, so it says nothing of nucleation on another material. Its values are calculated, and use a measurement only where they say so. The precursor and the process may never have been tried, and volatility wasn't calculated. * marks an adsorbed species, (g) a gas and (s) a solid. Formulas show which atoms are joined, and no multiple bonds.", "caveat": "In rev-vdW-DF2's tests of this slab with Cl, CO and an adatom, a finer k-mesh than the energies' moved an energy of adsorption by up to 0.02 eV (1.8%), a wider cell (where the site was the same) by 0.03 eV (2.3%), and more held layers by 0.09 eV (7.4%), where the percentages are of those energies' mean size. Its outer atoms shift off their symmetric places, in patterns that lie within 0.02 eV a cell of one another. The film is taken to be this form of the crystal, though it may grow in another, or be amorphous.", "series": ["Thermal ALD on tetragonal MoSi₂(112) with Si2Cl6 and then H2, in which the metal's precursor changes", "Thermal ALD on tetragonal MoSi₂(112) from MoF6, in which the co-reactant changes", "Thermal ALD from MoF6 and Si2Cl6 and then H2, in which the film or its face changes"], "conditions": "MoF6 at 10 Pa for 2 s, then Si2Cl6 at 100 Pa for 10 s, then H2 at 100 Pa for 10 s, each followed by 5 s in vacuum.", "method": {"slab": "The slab was cut from the crystal at rev-vdW-DF2's lattice (a = 3.215, c = 7.867 Å), and is 8.3 Å thick, with its lowest 57% of atoms held and Si outermost. In rev-vdW-DF2 it had the lowest surface energy of 19 endings of 9 low-index faces that aren't polar, each in its smallest cell, at chemical potentials midway between those of the film's equilibria with its two neighbouring solids.", "dft": "Plane-wave PAW DFT in our DFT code. Each adsorbed fragment and each step was calculated alone on a slab about 11 to 14 Å wide. Learned potentials proposed poses and paths, and rev-vdW-DF2 gave the structures and the adsorbates' harmonic vibrations. r²SCAN+rVV10, optB88-vdW and RPBE are single points on those. optB88-vdW is close kin to rev-vdW-DF2, so their agreement shows little. RPBE has no dispersion, and can leave a molecule unbound on those structures, which acts as a false barrier to its landing, so its kinetics means little for bulky precursors.", "network": "The steps were listed by rule: the loss of each ligand, the scissions of small fragments, chosen transfers of H and of ligands, and the ways to volatile products. A step outside that list may be faster. A metal complex or silane that any of our cycles doses is taken only in the pose in which it lands, even where a step makes it on the face. Some have a form that is lower by 0.2 to about 2 eV, so such a step can be far too slow.", "rates": "Harmonic transition-state theory, on the adsorbates' own modes less a saddle's lowest, with those under 50 cm⁻¹ raised to that, and ideal gases with their full entropy. There's no tunnelling, and equivalent paths count once. Diffusion and a molecule's landing in its adsorbed state are assumed to have no barrier. An atom joins or leaves a solid, with no barrier, as a bare adatom. On a flat face a lone one usually lies well above the solid, so the last ligand may leave more easily at a real step or island. A metal atom can also do so with one of the face's O, as at a kink, and in a further run with one halogen. Either can give etching, which may or may not be real. Where DFT's layers of a compound film's own elements, or of Al or Zn, gather into islands, atoms also pass straight between those and the solids, which can speed etching as well as growth, though a step's values are a lone adatom's. Other atoms first have to leave theirs.", "simulation": "Our own mean-field rate equations, with 15 sites a nm² and nothing fitted to measurements, ran from the clean face for up to 100 cycles. Residues can go on building up for thousands, so even a growth that isn't marked as still changing may later fall, or stop. By-products never return, one with a metal, Si or B but no C or H leaves no faster than its vapour pressure in that functional allows (where it isn't also a reactant, and the calculated solids and 100 Pa of O2 can make it up; RPBE's is often many powers of ten above the others', and can give false etching), and the face keeps its structure. In a cycle, residues stay on top and block the face, and a solid that their chemical potentials favour is only noted. The precursor was also run by itself, on the steps that all its cycles on this face share, and once more with its metal's carbides, nitrides, oxides and phosphides free to grow and one atomic layer of the film within reach. Any carbon of its own can also become graphite, with no barrier, in a third such run, and in no other. In those three its own O, and its N except on a nitride, are crowded as its other fragments are. No other solid has a surface of its own, so the model can miss the growth of an oxide that ends a real window. The cycles ended sooner only where they repeated exactly, or were very slow to integrate. Any others are marked as still changing if their deposit varied by over 5% plus 0.005 atoms a nm² in the last 30, unless they swing. A swing's mean can depend on the time steps. The metal and each calculated compound of the film's two elements can grow, with no barrier to nucleation or to mixing, though a bare metal atom reaches a compound only through its pure solid, and one atomic layer of the earlier film can react in each cycle, or in the whole of a reactant's run by itself. Many windows rest on that depth. Si or B that nothing takes up stays adsorbed, so its dose limits itself by assumption. Bare foreign adatoms that are under 1e-20 a site name no solid, unless the face also holds islands of them, or bare carbon chains.", "crowding": "A fragment's binding weakens as in DFT's layers of it, or of one with the same two or more atoms other than H, and steeply beyond the densest, which a small cell can make too sharp for a large ligand. Any other, and NH3, is raised by the layer's spreading pressure times its van der Waals footprint, and if it's volatile by at most its binding. Any attraction in DFT's layers is left out, unless single atoms gather into islands. A gas with a calculated vapour pressure counts as volatile above 1e-4 Pa, a sharp switch that can itself start or stop the growth. Only this cycle's own layers lend their curves, so another cycle on this face may crowd the same fragment differently. A molecule that may lie on top of the layer takes almost no room, so one that evaporates slowly can pile up past a layer. A metal complex's saddle is raised as its reactants are, and any other by the mean of its two sides. There are no hydrogen bonds between unlike species, so NH3 and H2O are hindered too much. In 5678 of our rev-vdW-DF2 calculations of a fragment or a saddle in a layer of another, made after this rule was chosen, the mean rise was 0.52 eV, and 0.80 eV by this rule, whose mean error was 0.50 eV (77% of the rises' mean size). 40% of those layers were of O, CO, Cl or F, and 75% on pure metals. A full layer can jam, since a step's products need their whole size in it, which can give a false lack of growth. Growth can be very sensitive to those sizes: making one residue 7% smaller cut one cycle's a hundredfold, and giving fragments that differ only in H their own sizes, in place of one, moved some onsets by over 200 K, in several functionals alike. The model also assumes that H crowds only H, that bare metal atoms crowd only each other, that a co-reactant's own O, N, halogen, Si, B, Al or Zn species crowd only each other (but for O beside a halide or oxide precursor), and that all the rest crowd each other. In DFT's layers those groups do crowd each other. The assumption stands in for a real layer's defects and for reactions on top of it, so the groups' amounts can add up to more than a real face holds. One further run has a single group."}, "checks_against_measurements": ["This model missed our pass mark against published processes (70% of each outcome right, and temperatures within 50 K, better than guessing their median and 75% in order). So did an earlier version, whose cases guided its changes. It ran at its own doses, on flat faces, and is fitted to no case, but wasn't built blind to any. Growth counted, self-limited or not, at any temperature that the paper tried, unless one foreign solid stayed favoured. The figures are rev-vdW-DF2's. Its new cases are too few for a pass. Of 6 processes that grew the metal, it grew it in 3, but all of those are just old cases with one more dose. In 6 that grew an oxide or a nitride, it grew no metal, but nothing else either. For 7 precursors, its temperatures of decomposition were a mean 219 K from the published ones (42% of the absolute temperature; +162 K with its sign), or 120 K (23%; +40 K) if their carbon can become graphite, against 85 K for guessing their median. Many of the published ones are only upper bounds, and one is disputed. On the old cases, which are no test of the changes, it grew the metal in 19 of the 24 that did (RPBE in 4, and rev-vdW-DF2 in 2 if every adsorbate crowds every other), and wrongly in 3 of the 11 that didn't. It was off by 78 K (16%; +58 K) in 18 lowest reported temperatures of growth, against 47 K for guessing, and by 267 K (50%; +255 K) in 8 of decomposition, or 126 K (24%; +37 K) with graphite, against 86 K. Temperatures outside 50 to 650 °C count as those ends, and without graphite 9 of the 15 precursors didn't decompose below 650 °C. Most of the processes that grew the metal burn the ligands of Ru, Rh or Ir, and none confirms the model's growth from a chloride, or of a silicide or an aluminide.", "Against the tabulated enthalpies of 26 whole reactions of 12 precursors (halides, carbonyls and RuO₄), for each molecule of precursor, the mean absolute error was 1.57 eV (47% of the mean size) in rev-vdW-DF2, 1.59 (47%) in r²SCAN+rVV10, 1.94 (57%) in optB88-vdW and 1.76 (52%) in RPBE. Every one was too far uphill in every method, so the methods' spread doesn't show this error. VASP repeated three of them in all but RPBE, and was a further 0.05 to 0.36 eV uphill (2% to 13% of the error). In rev-vdW-DF2, 93 differences between them of over 0.3 eV (5.1 on average) were 15% off, and 95% had the right sign. So rev-vdW-DF2 missed our pass mark (0.5 eV and 15%). For 3 that burn two precursors' ligands, the mean absolute error was 5.53 eV (8.9% of the mean size) in rev-vdW-DF2, 4.46 (7.1%) in r²SCAN+rVV10, 5.67 (9.1%) in optB88-vdW and 4.88 (7.8%) in RPBE. So rev-vdW-DF2 missed our pass mark (the same).", "Against 15 barriers of small molecules on Ru, Rh, Ir and NiAl, derived from measurements (three are those of functionals that match molecular beams, one of them RPBE), the mean absolute error was 0.41 eV (46% of the mean size) in rev-vdW-DF2, 0.50 (55%) in r²SCAN+rVV10, 0.35 (39%) in optB88-vdW and 0.16 (18%) in RPBE. On average rev-vdW-DF2 put the 7 from the gas 0.56 eV (77%) too low, the 5 splittings on the surface 0.29 eV (31%) too low and the 3 recombinations 0.28 eV (22%) too high. In rev-vdW-DF2, 29 differences between them of over 0.2 eV (0.87 on average) were 58% off, and 86% had the right sign. So rev-vdW-DF2 missed our pass mark (0.2 eV and 25%, with differences under 50% off and 85% right in sign). RPBE met it. Trends between faces are barely tested. No measured case had a halogen, a precursor or a large ligand, or was on Mo or a silicide.", "Against 9 binding energies of H, O and small molecules on Ru, Rh and Ir, derived from measurements, the mean absolute error was 0.33 eV (29% of the mean size) in rev-vdW-DF2, 0.49 (43%) in r²SCAN+rVV10, 0.33 (29%) in optB88-vdW and 0.29 (25%) in RPBE. In rev-vdW-DF2, all of them were too strong. RPBE's error is mostly that of NH₃ and two alkanes, which it binds too weakly or not at all. In rev-vdW-DF2, 7 differences between them of over 0.2 eV (0.61 on average) were 25% off, and 100% had the right sign. So rev-vdW-DF2 missed our pass mark (0.2 eV and 25%, with differences under 50% off and 85% right in sign). Trends between faces are barely tested. No measured case had a halogen, a precursor or a large ligand, or was on Mo or a compound."], "this_network": {"fragments": 52, "steps": {"with a saddle": 61, "with no saddle on their lowest proposed path": 4, "with an estimated top": 7, "dropped, since a fragment of theirs falls apart by itself": 2}, "layers": 9}, "how_steps_are_given": "Each functional's list is the reaction energy and the barrier (electronic, in eV), and log10 of the rate constant per second at 200, 300 and 400 °C. All are for the bare face, and count from reactants that lie apart, so crowding changes them. A rate is the constant times each reactant's coverage, and a landing's is for one site at its dose's pressure. The bonds and the prefactor are rev-vdW-DF2's, and the prefactor goes with the electronic barrier at 300 °C. The lists of fastest steps rank only scissions, chosen transfers and desorption, and not additions or most other reverse steps, which may be faster.", "cycle": {"simulation": "rev-vdW-DF2's at 425 °C", "outcome": "self-limited growth, off the film's composition", "its last cycle's balance for each Mo atom, to two figures, without traces but with side reactions, which an endless supply of gas can make huge": "20 MoF6(g) + 0.97 Si2Cl6(g) + 12 H2(g) → Mo(s) + 18 MoF5(g) + 0.41 MoF4(g) + 1.9 SiF4(g) + 5.8 HCl(g) + 17 HF(g)", "route": "One closed route along that cycle's net flows, for one unit of Mo. Others run beside it, so its net reaction needn't be the balance. On balance this route takes up no Si2Cl6.", "net": {"reaction": "MoF6(g) + 3 H2(g) → Mo(s) + 6 HF(g)", "electronic energy, and free energy at 200, 300 and 400 °C with each gas at 1 bar, in eV": {"rev-vdW-DF2": [1.44, 0.23, -0.1, -0.42], "r²SCAN+rVV10": [1.54, 0.34, 0.01, -0.31], "optB88-vdW": [1.88, 0.67, 0.34, 0.02], "RPBE": [1.14, -0.07, -0.39, -0.71]}, "agreement": "The functionals disagree on the sign at 300 °C, where they differ by up to 0.73 eV, or 348% of its mean size.", "by_other_methods": {"about": "Enthalpy at 298 K, partly from measurement. The gases and the solid's free atoms are in each method, in Gaussians, with rev-vdW-DF2's vibrations. The atoms condense by their elements' measured enthalpies of sublimation (CRC Handbook, 2000), and a compound forms from its elements in rev-vdW-DF2. It has no spin–orbit coupling, whose lowering of a heavy atom would put deposition further downhill. No rate or simulation uses it. Against the tabulated enthalpies of 12 reductions of gaseous halides and oxides by H₂, the mean absolute error was 0.46 eV (20% of the mean size) in ωB97M-V, 0.55 (23%) in ωB97M(2) and 0.35 (15%) in CCSD(T). So ωB97M-V missed our pass mark (0.5 eV and 15%). On the 26 reactions by which the slabs' methods were checked, the mean absolute error was 0.72 eV (21% of the mean size) in ωB97M-V, 0.85 (25%) in ωB97M(2) and 0.32 (9.4%) in CCSD(T). On the 3 that burn ligands, the mean absolute error was 1.68 eV (2.7% of the mean size) in ωB97M-V, 1.68 (2.7%) in ωB97M(2) and 0.32 (2.1%) in CCSD(T) (on the 1 that gave a value). No scored case had Rh or Ir.", "enthalpy_at_25_°C_eV": {"CCSD(T)": -1.06, "ωB97M-V": -0.62, "ωB97M(2)": -0.22}}}, "doses": [{"dose": "MoF6", "sum": "MoF6(g) → Mo(s) + 6 F*", "steps": [{"step": "MoF6(g) → MoF6*", "rev-vdW-DF2": [-2.46, 0.0, 3.7, 3.7, 3.7], "r²SCAN+rVV10": [-3.16, 0.0, 3.7, 3.7, 3.7], "optB88-vdW": [-2.69, 0.0, 3.7, 3.7, 3.7], "RPBE": [-1.92, 0.0, 3.7, 3.7, 3.7]}, {"step": "MoF6* → MoF5* + F*", "rev-vdW-DF2": [-1.19, 9.2, 9.8, 10.2], "r²SCAN+rVV10": [-1.44, 0.43, 8.1, 8.9, 9.5], "optB88-vdW": [-1.14, 0.35, 9.0, 9.6, 10.1], "RPBE": [-0.88, 0.4, 8.5, 9.2, 9.7], "bonds_at_the_saddle": "Mo–F 3.31 Å", "log10_prefactor": 12.7}, {"step": "MoF5* → MoF4* + F*", "note": "In DFT further bonds parted beyond its top.", "rev-vdW-DF2": [-0.96, 0.16, 10.9, 11.2, 11.4], "r²SCAN+rVV10": [-0.97, 0.27, 9.8, 10.3, 10.6], "optB88-vdW": [-0.94, 0.16, 10.9, 11.2, 11.4], "RPBE": [-1.08, 0.19, 10.5, 10.9, 11.1], "bonds_at_the_saddle": "Mo–F 2.96 Å", "log10_prefactor": 12.6}, {"step": "MoF4* → MoF3* + F*", "rev-vdW-DF2": [-1.14, 0.09, 11.4, 11.6, 11.7], "r²SCAN+rVV10": [-0.86, 0.23, 9.9, 10.3, 10.6], "optB88-vdW": [-1.03, 0.1, 11.3, 11.5, 11.6], "RPBE": [-1.03, 0.24, 9.8, 10.3, 10.6], "bonds_at_the_saddle": "Mo–F 2.27 Å", "log10_prefactor": 12.3}, {"step": "MoF3* → MoF2* + F*", "note": "In DFT further bonds parted beyond its top.", "rev-vdW-DF2": [-0.35, 0.06, 12.3, 12.5, 12.5], "r²SCAN+rVV10": [-0.31, 0.1, 12.0, 12.1, 12.3], "optB88-vdW": [-0.5, 0.04, 12.5, 12.6, 12.7], "RPBE": [-0.39, 0.02, 12.8, 12.8, 12.8], "bonds_at_the_saddle": "Mo–F 2.65 Å", "log10_prefactor": 13.0}, {"step": "MoF2* → MoF* + F*", "note": "Its lowest proposed path had no saddle. Any further barrier is the height of a pose on that path over the lowest one.", "rev-vdW-DF2": [-2.16, 0.0, 13.0, 13.1, 13.1], "r²SCAN+rVV10": [-2.35, 0.0, 13.0, 13.1, 13.1], "optB88-vdW": [-2.0, 0.0, 13.0, 13.1, 13.1], "RPBE": [-2.42, 0.0, 13.0, 13.1, 13.1], "log10_prefactor": 13.1}, {"step": "MoF* → Mo* + F*", "rev-vdW-DF2": [0.08, 0.64, 5.5, 6.7, 7.5], "r²SCAN+rVV10": [0.02, 0.63, 5.7, 6.8, 7.6], "optB88-vdW": [0.08, 0.65, 5.4, 6.6, 7.4], "RPBE": [0.11, 0.72, 4.7, 6.0, 6.9], "bonds_at_the_saddle": "Mo–F 2.05 Å", "log10_prefactor": 12.3}, {"step": "Mo* → Mo(s)", "reaction_energy_eV": {"rev-vdW-DF2": -0.7, "r²SCAN+rVV10": -0.64, "optB88-vdW": -0.71, "RPBE": -0.48}}]}, {"dose": "H2", "sum": "3 H2(g) + 6 F* → 6 HF(g)", "steps": [{"step": "H2(g) → H2*", "times": "3", "rev-vdW-DF2": [-0.06, 0.0, 5.8, 5.7, 5.7], "r²SCAN+rVV10": [-0.06, 0.0, 5.8, 5.7, 5.7], "optB88-vdW": [-0.08, 0.0, 5.8, 5.7, 5.7], "RPBE": [0.02, 0.02, 5.8, 5.7, 5.7]}, {"step": "H2* → 2 H*", "times": "3", "rev-vdW-DF2": [-0.98, 0.7, 3.0, 4.2, 4.9], "r²SCAN+rVV10": [-1.19, 0.66, 3.4, 4.5, 5.2], "optB88-vdW": [-1.0, 0.76, 2.4, 3.6, 4.5], "RPBE": [-0.97, 0.78, 2.2, 3.4, 4.3], "bonds_at_the_saddle": "H–H 0.95 Å", "log10_prefactor": 10.3}, {"step": "F* + H* → HF*", "times": "6", "rev-vdW-DF2": [1.98, 2.33, -10.9, -6.7, -3.8], "r²SCAN+rVV10": [2.2, 2.53, -13.1, -8.5, -5.3], "optB88-vdW": [2.05, 2.44, -12.1, -7.7, -4.6], "RPBE": [1.92, 2.41, -11.8, -7.4, -4.4], "bonds_at_the_saddle": "F–H 1.13 Å", "log10_prefactor": 13.7}, {"step": "HF* → HF(g)", "times": "6", "rev-vdW-DF2": [0.26, 0.26, 11.4, 11.7, 12.0], "r²SCAN+rVV10": [0.3, 0.3, 10.9, 11.3, 11.6], "optB88-vdW": [0.28, 0.28, 11.2, 11.5, 11.8], "RPBE": [0.09, 0.09, 13.0, 13.1, 13.1], "log10_prefactor": 14.0}]}]}, "competing_reactions": {"fastest_steps_of_each_reactant_and_ligand": {"MoF6*": [{"step": "MoF6* → MoF5* + F*", "values": "as above"}, {"step": "MoF6* + SiCl3* → MoF5* + SiCl3F*", "note": "Its top isn't a converged saddle, but is held where a learned potential's was. In DFT further bonds parted beyond its top.", "rev-vdW-DF2": [0.02, 0.53, 5.3, 6.3, 7.0], "r²SCAN+rVV10": [-0.15, 0.53, 5.3, 6.3, 7.0], "optB88-vdW": [0.07, 0.64, 4.1, 5.3, 6.1], "RPBE": [0.28, 1.29, -2.8, -0.4, 1.3], "log10_prefactor": 10.9}, {"step": "MoF6* → MoF6(g)", "rev-vdW-DF2": [2.46, 2.46, -10.7, -6.3, -3.2], "r²SCAN+rVV10": [3.16, 3.16, -18.1, -12.4, -8.4], "optB88-vdW": [2.69, 2.69, -13.1, -8.3, -4.9], "RPBE": [1.92, 1.92, -4.9, -1.5, 0.8], "log10_prefactor": 15.3}], "Si2Cl6*": [{"step": "Si2Cl6* → Si2Cl6(g)", "rev-vdW-DF2": [0.58, 0.58, 11.4, 12.3, 12.9], "r²SCAN+rVV10": [0.6, 0.6, 11.3, 12.2, 12.8], "optB88-vdW": [0.73, 0.73, 9.8, 11.0, 11.8], "RPBE": [-0.38, 0.0, 13.0, 13.1, 13.1], "log10_prefactor": 17.4}, {"step": "Si2Cl6* → SiCl2SiCl3* + Cl*", "rev-vdW-DF2": [-1.52, 0.31, 8.9, 9.5, 9.9], "r²SCAN+rVV10": [-1.62, 0.45, 7.4, 8.2, 8.8], "optB88-vdW": [-1.53, 0.3, 8.9, 9.5, 9.9], "RPBE": [-1.38, 0.79, 3.8, 5.2, 6.3], "bonds_at_the_saddle": "Cl–Si 2.18 Å", "log10_prefactor": 12.2}, {"step": "Si2Cl6* → 2 SiCl3*", "note": "Its top isn't a converged saddle, but is held where a learned potential's was.", "rev-vdW-DF2": [-1.7, 0.51, 6.9, 7.8, 8.5], "r²SCAN+rVV10": [-1.85, 0.69, 5.0, 6.3, 7.2], "optB88-vdW": [-1.69, 0.52, 6.9, 7.8, 8.5], "RPBE": [-1.63, 0.99, 1.8, 3.6, 4.9], "log10_prefactor": 12.3}], "H2*": [{"step": "H2* → H2(g)", "rev-vdW-DF2": [0.06, 0.06, 11.5, 11.4, 11.4], "r²SCAN+rVV10": [0.06, 0.06, 11.5, 11.5, 11.4], "optB88-vdW": [0.08, 0.08, 11.3, 11.3, 11.2], "RPBE": [-0.02, 0.0, 12.3, 12.1, 12.0], "log10_prefactor": 12.0}, {"step": "H2* → 2 H*", "values": "as above"}, {"step": "H2* + F* → HF* + H*", "rev-vdW-DF2": [1.0, 1.67, -8.0, -5.0, -2.9], "r²SCAN+rVV10": [1.0, 1.72, -8.5, -5.4, -3.3], "optB88-vdW": [1.06, 1.75, -8.8, -5.7, -3.5], "RPBE": [0.95, 1.78, -9.2, -6.0, -3.8], "bonds_at_the_saddle": "H–H 0.99 Å, H–F 1.23 Å", "log10_prefactor": 9.7}]}, "the_precursor_alone": {"about": "One dose and purge of the precursor on the clean face at 400 °C, in rev-vdW-DF2's simulation.", "gases_given_off_less_taken_up_per_nm2": {"MoF6(g)": -42, "MoF5(g)": 38, "SiF4(g)": 10, "MoF4(g)": 0.79}, "left_on_each_nm2": {"F*": 19}, "one_of_its_routes": "MoF6(g) → MoF5(g) + F*", "steps": [{"step": "MoF6(g) → MoF6*", "values": "as above"}, {"step": "MoF6* → MoF5* + F*", "values": "as above"}, {"step": "MoF5* → MoF5(g)", "rev-vdW-DF2": [2.75, 2.75, -10.2, -5.3, -1.9], "r²SCAN+rVV10": [3.41, 3.41, -17.3, -11.1, -6.8], "optB88-vdW": [2.87, 2.87, -11.5, -6.4, -2.8], "RPBE": [1.73, 1.73, 0.6, 3.7, 5.8], "log10_prefactor": 18.9}]}, "by_thermodynamics": {"about": "Each reactant's most favourable overall reaction by itself or with the film, whatever its rate, among the calculated solids and this network's gases, by rev-vdW-DF2's free energy at 300 °C.", "MoF6": {"reaction": "3/2 MoSi2(s) + MoF6(g) → 1/2 Mo5Si3(s) + 3/2 SiF4(g)", "electronic energy, and free energy at 200, 300 and 400 °C with each gas at 1 bar, in eV": {"rev-vdW-DF2": [-5.4, -5.75, -5.83, -5.9], "r²SCAN+rVV10": [-5.92, -6.27, -6.35, -6.42], "optB88-vdW": [-5.6, -5.95, -6.03, -6.1], "RPBE": [-5.25, -5.61, -5.68, -5.76]}, "agreement": "The functionals agree on the sign at 300 °C, where they differ by up to 0.67 eV, or 11% of its mean size."}, "Si2Cl6": {"reaction": "Si2Cl6(g) → 1/2 Si(s) + 3/2 SiCl4(g)", "electronic energy, and free energy at 200, 300 and 400 °C with each gas at 1 bar, in eV": {"rev-vdW-DF2": [-0.11, -0.37, -0.41, -0.46], "r²SCAN+rVV10": [-0.16, -0.42, -0.46, -0.51], "optB88-vdW": [-0.07, -0.38, -0.42], "RPBE": [-0.11, -0.38, -0.42, -0.47]}}, "H2": "none"}, "decomposition_in_the_gas": {"method": "Single points in Gaussian bases in our DFT code, on PBE0-D3(BJ) structures, for the single steps that a search with the learned potential OrbMol-v2 found likeliest. Saddles have transition-state theory's rates, and bonds that break without one a ceiling, from rejoining at every collision. The rates are for 10 Pa of the vapour in 100 Pa of N2, and are forward ones alone, so less is lost where the products rejoin. Surfaces, chains and routes of several steps aren't counted, and can be far faster. Against 5 measured rates of silanes' and aluminium alkyls' eliminations at high pressure, the rates were off by a mean factor of 18.1 in ωB97M-V, 19.8 in PBE0-D3(BJ) and 86.0 in r²SCAN-D4. As free-energy barriers, in ωB97M-V, 8 differences between them of over 0.2 eV (0.68 on average) were 29% off, and 100% had the right sign. So ωB97M-V missed our pass mark (tenfold, with differences under 50% off and 85% right in sign). No transition metal's rate was checked, nor the slowing at low pressure. These rates aren't in the simulation.", "MoF6": {"fastest_at_400_°C": "MoF6 → MoF5 + F", "log10 of a ceiling on the calculated channels' forward rate per second at 200, 300 and 400 °C": {"ωB97M-V": [-19.4, -12.8, -8.2], "PBE0-D3(BJ)": [-20.0, -13.2, -8.6], "r²SCAN-D4": [-26.0, -18.2, -12.8], "ωB97M(2)": [-21.4, -14.5, -9.6], "CCSD(T)": [-19.9, -13.2, -8.6]}}, "Si2Cl6": {"fastest_at_400_°C": "Si2Cl6 → SiCl4 + SiCl2", "log10 of the calculated channels' forward rate per second at 200, 300 and 400 °C": {"ωB97M-V": [-7.2, -3.5, -1.0], "PBE0-D3(BJ)": [-7.7, -3.9, -1.3], "r²SCAN-D4": [-7.7, -4.0, -1.3], "ωB97M(2)": [-8.3, -4.4, -1.7], "CCSD(T)": [-8.8, -4.8, -2.1]}}, "H2": {"fastest_at_400_°C": "H2 → 2 H", "log10 of a ceiling on the calculated channels' forward rate per second at 200, 300 and 400 °C": {"ωB97M-V": [-39.8, -31.6, -25.8], "PBE0-D3(BJ)": [-38.0, -30.1, -24.5], "r²SCAN-D4": [-39.4, -31.3, -25.6], "ωB97M(2)": [-39.8, -31.6, -25.8], "CCSD(T)": [-40.2, -31.9, -26.1]}}}}, "simulated_growth": {"about": "Simulated every 25 °C. Growth is the metal's atoms a nm² in the last cycle, and counts from 0.15. It's unlimited, as in chemical vapour deposition, if it's over 30 or if a dose of the precursor by itself still deposits over a quarter as much after 200 to 1,900 s of it, on the shared steps, which lack any traps or routes that this cycle's add. That deposit may then still be changing, by tenfold or more. What one reactant deposits otherwise is named at about that share, and etching is a net loss of the metal. Such rates assume an endless supply of gas. Self-limited growth needn't be saturated, since the cycle may clear the residues that stop a reactant by itself. A window is where growth is self-limited, the metal's share of the deposit is within 9 at.% of the film's, the precursor doesn't go on depositing with its residues, and no foreign solid is named. One is named only if it's favoured at the end of every dose (in unlimited growth, of the precursor's), among the elements and the incomplete set of compounds, nearly all binary, that were calculated. The face also has to hold over one atom a nm² of each of its foreign elements, even if only in whole ligands, so a solid may be favoured within a window too. Of several, the one that gains most for each of its atoms is named, though another may be more stable. Where the cycles swing, and no solid passes that test in all of them, one that passes it in over half of them is named. All four functionals put every checked deposition from a halide, a carbonyl or RuO4 too far uphill, by about half of its enthalpy's mean size, so a lack of growth, or etching, may be false even where they agree.", "doubt": "At 200 to 250 °C in rev-vdW-DF2; 300 to 325 °C in r²SCAN+rVV10; 225 to 250 °C in optB88-vdW the cycles don't settle, but swing, and their mean is given. Such swings need the model's uniform layer, and may not be real. Near or below the simulated amounts of F*, DFT's layers rebuild the face or react, so their saturation is unsure, and a real face may go on reacting.", "rev-vdW-DF2": {"outcomes": {"50 to 400 °C": "no growth of MoSi2", "425 to 650 °C": "self-limited growth, off the film's composition"}, "°C": [100, 150, 200, 250, 300, 350, 400], "Mo in a cycle": [0, 0, -0.0053, 0, 0, 0, 0.011], "Si in a cycle": [-0.03, -0.014, -0.015, -0.017, -0.032, 0, 0], "Mo from the precursor alone": [0, 0, 0, 0, 0, 0, 0], "still_changing_in_the_last_cycle": "175, 275 and 325 °C", "where_the_film_loses_almost_only_Si,_which_can't_last": "100 and 300 °C", "where_the_layer_swings_from_cycle_to_cycle_so_that_the_last_ones'_mean_is_given": "200 to 250 °C", "at_400_°C_where_the_cycles_give_no_growth": {"left_on_each_nm2": {"F*": 16, "MoCl*": 3.1, "Cl*": 1.5, "H*": 0.066}, "most_limiting_step": "F* + H* → HF*, in the dose and purge of H2. Its barrier on the bare face is 2.33 eV. Made ten times faster both ways, it raises the growth a few cycles later from 0.011 to 0.75, the most of 24 tried that pile up no residue. Over the last 20 of 200 more cycles the mean growth is 0.75 with that haste, and 0.011 without."}}, "r²SCAN+rVV10": {"outcomes": {"50 to 150 °C": "no growth of MoSi2, with solid MoF3 favoured", "175 °C": "no growth of MoSi2", "200 to 225 °C": "no growth of MoSi2, with solid MoF3 favoured", "250 °C": "no growth of MoSi2", "275 to 350 °C": "no growth of MoSi2, with solid MoF3 favoured", "375 to 475 °C": "no growth of MoSi2", "500 to 650 °C": "self-limited growth, off the film's composition"}, "°C": [100, 150, 200, 250, 300, 350, 400], "Mo in a cycle": [0, 0, -0.0091, -0.0067, 0, -0.011, 0], "Si in a cycle": [0, -0.014, -0.02, -0.048, -0.018, -0.0056, -0.014], "Mo from the precursor alone": [0, 0, 0, 0, 0, 0, 0], "still_changing_in_the_last_cycle": "200 to 275 and 350 °C", "where_the_film_loses_almost_only_Si,_which_can't_last": "150 to 175 and 400 to 425 °C", "where_the_layer_swings_from_cycle_to_cycle_so_that_the_last_ones'_mean_is_given": "300 to 325 °C", "at_400_°C_where_the_cycles_give_no_growth": {"left_on_each_nm2": {"F*": 19, "MoCl*": 4.7, "H*": 0.62, "Cl*": 0.25}, "most_limiting_step": "F* + H* → HF*, in the dose and purge of H2. Its barrier on the bare face is 2.53 eV. Made ten times faster both ways, it raises the growth a few cycles later from -0.00026 to 0.0049, the most of 28 tried that pile up no residue. Over the last 20 of 200 more cycles the mean growth is 0.0057 with that haste, and -3.6e-05 without."}}, "optB88-vdW": {"outcomes": {"50 to 175 °C": "no growth of MoSi2", "200 to 325 °C": "no growth of MoSi2, with solid MoF3 favoured", "350 to 450 °C": "no growth of MoSi2", "475 to 650 °C": "self-limited growth, off the film's composition"}, "°C": [100, 150, 200, 250, 300, 350, 400], "Mo in a cycle": [0, 0, -0.018, 0, 0, 0, 0], "Si in a cycle": [-0.049, -0.01, -0.013, -0.013, -0.085, 0, 0], "Mo from the precursor alone": [0, 0, 0, 0, 0, 0, 0], "still_changing_in_the_last_cycle": "175 to 200 °C", "where_the_film_loses_almost_only_Si,_which_can't_last": "100 and 275 to 300 °C", "where_the_layer_swings_from_cycle_to_cycle_so_that_the_last_ones'_mean_is_given": "225 to 250 °C", "at_400_°C_where_the_cycles_give_no_growth": {"left_on_each_nm2": {"F*": 17, "MoCl*": 3.5, "Cl*": 1.5, "H*": 0.22}, "most_limiting_step": "F* + H* → HF*, in the dose and purge of H2. Its barrier on the bare face is 2.44 eV. Made ten times faster both ways, it raises the growth a few cycles later from -1.4e-06 to 0.08, the most of 33 tried that pile up no residue. Over the last 20 of 200 more cycles the mean growth is 0.08 with that haste, and -1.5e-06 without."}}, "RPBE": {"outcomes": {"50 to 400 °C": "no growth of MoSi2", "425 to 500 °C": "etching", "525 to 650 °C": "etching; a dose converts or removes nearly all of the main solid within reach, so the amounts may depend on that assumed depth"}, "°C": [100, 150, 200, 250, 300, 350, 400], "Mo in a cycle": [0, 0, 0, 0, 0, 0, -0.075], "Si in a cycle": [0, -0.051, 0, -0.0093, -0.017, 0, -0.15], "Mo from the precursor alone": [0, 0, 0, 0, 0, 0, 0], "still_changing_in_the_last_cycle": "100, 150 and 300 °C", "where_the_film_loses_almost_only_Si,_which_can't_last": "75, 125, 175 and 250 to 275 °C", "at_400_°C_where_the_cycles_give_no_growth": {"left_on_each_nm2": {"F*": 13, "H*": 0.068}}}, "rev-vdW-DF2, if every adsorbate crowds every other": {"50 to 275 °C": "no growth of MoSi2", "300 to 325 °C": "no growth of MoSi2, with solid MoF3 favoured", "350 to 375 °C": "no growth of MoSi2", "400 °C": "no growth of MoSi2, with solid MoF3 favoured", "425 to 625 °C": "no growth of MoSi2", "650 °C": "etching"}, "rev-vdW-DF2, if a metal atom can join or leave the film with one halogen, as at a kink": {"50 to 400 °C": "no growth of MoSi2", "425 to 650 °C": "self-limited growth, off the film's composition"}}, "one_simulated_cycle": {"about": "Cycle 11 of rev-vdW-DF2's simulation at 425 °C, on each nm². Only the largest amounts are given.", "doses": [{"dose": "MoF6", "gases_given_off_less_taken_up": {"MoF6(g)": -3.8, "MoF5(g)": 3.5, "MoF4(g)": 0.079, "HF(g)": 0.021}, "left_after_its_purge": {"F*": 19, "MoCl*": 2.4, "Cl*": 1.6}, "change_in_solids": {"Mo(s)": 0.2}}, {"dose": "Si2Cl6", "gases_given_off_less_taken_up": {"SiF4(g)": 0.38, "Si2Cl6(g)": -0.19}, "left_after_its_purge": {"F*": 17, "MoCl*": 3.6, "Cl*": 1.3, "MoCl2*": 0.12}, "change_in_solids": {"Mo(s)": -1.3}}, {"dose": "H2", "gases_given_off_less_taken_up": {"HF(g)": 3.3, "H2(g)": -2.2, "HCl(g)": 1.1}, "left_after_its_purge": {"F*": 14, "MoCl*": 2.4, "Cl*": 1.6}, "change_in_solids": {"Mo(s)": 1.3}}]}, "simulated_window_up_to_400_°C": {"rev-vdW-DF2": "none", "r²SCAN+rVV10": "none", "optB88-vdW": "none", "RPBE": "none", "agreement": "No functional has one.", "rev-vdW-DF2, if every adsorbate crowds every other": "none", "rev-vdW-DF2, if a metal atom can join or leave the film with one halogen, as at a kink": "none"}}